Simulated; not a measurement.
{"formula": "VMnRuRh", "space_group": "F-43m", "property": "relaxed structure and formation energy", "method": {"name": "r²SCAN", "program": "dft", "known_error": "On magnetic metals in our tests, it missed measured formation enthalpies by 0.08 eV per atom and volumes by 2% on average. Its competing phases and elements may have used any of our builds. Put on one zero, their energies agreed within 0.13 meV per atom in nine of ten, but about one magnetic run in fifty ended in another state."}, "notes": ["A learned potential took the relaxation's first steps, and DFT finished it. No distortion of lower symmetry was looked for, except any that an order of spins or orbitals brings, so the crystal may be unstable against one.", "The hull is built from a list of measured and predicted phases of these elements, in the same method. Most of those were relaxed by a learned potential and then loosely by DFT, which in a few left the potential's cell as it was.", "In our tests the cohesive energies of 22 transition metals missed by 0.4 eV per atom on average, and a compound carries its elements' errors in proportion.", "The states at the Fermi level are averaged over about 0.1 eV.", "Our list of phases has no other structure of this formula, so none was compared.", "r²SCAN can give a metal moments that are too large, or that the real one lacks, and can choose the wrong order."], "structure": {"cell": {"a": 6.017}, "sites": [["V", "4a", 0, 0, 0], ["Mn", "4b", 0.5, 0.5, 0.5], ["Ru", "4c", 0.25, 0.25, 0.25], ["Rh", "4d", 0.75, 0.75, 0.75]], "relaxed_in": "r²SCAN", "before_relaxation": {"source": "a calculated one from the Alexandria database", "space_group": "F-43m", "cell": {"a": 6.046}, "sites": [["V", "4a", 0, 0, 0], ["Mn", "4b", 0.5, 0.5, 0.5], ["Ru", "4c", 0.25, 0.25, 0.25], ["Rh", "4d", 0.75, 0.75, 0.75]]}}, "values": {"formation_energy_eV_per_atom": -0.366, "energy_above_hull_meV_per_atom": 40, "cohesive_energy_eV_per_atom": 5.28, "band_gap_eV": 0.0, "states_at_fermi_level_per_eV_per_atom": 0.25, "unenhanced_sommerfeld_coefficient_mJ_per_K2_per_mol_of_atoms": 0.58, "density_g_per_cm3": 9.45, "volume_Å3_per_atom": 13.62, "magnetic_order": "ferromagnetic", "kind_of_order_is_decided_in_this_method": true, "net_moment_μB_per_formula_unit": 4.9, "dimensions_of_bonding": 3, "is_polar": false, "nearest_neighbours_Å": {"Mn–Rh": 2.61, "V–Ru": 2.61}, "neighbours": {"V": "4 Ru at 2.61 Å, 4 Rh at 2.61 Å and 6 Mn at 3.01 Å", "Mn": "4 Rh at 2.61 Å, 4 Ru at 2.61 Å and 6 V at 3.01 Å", "Ru": "4 V at 2.61 Å, 4 Mn at 2.61 Å and 6 Rh at 3.01 Å", "Rh": "4 Mn at 2.61 Å, 4 V at 2.61 Å and 6 Ru at 3.01 Å"}, "lowest_mixture_of_other_formulas": [{"formula": "VMn3Rh4", "space_group": "Cmcm", "share_of_atoms": 0.5, "formation_energy_eV_per_atom": -0.476, "structure_is_from": "our own calculations"}, {"formula": "V3MnRu4", "space_group": "R-3m", "share_of_atoms": 0.5, "formation_energy_eV_per_atom": -0.337, "structure_is_by_analogy": true}], "energy_above_that_mixture_meV_per_atom": 40}, "notes_on_the_results": {"notes": ["The formation energy is relative to bcc V, antiferromagnetic δ-Mn (lower in r²SCAN than its usual form), hcp Ru and fcc Rh.", "Its electrons could fill whole bands, but these overlap the next by at least 1.16 eV."]}, "run_times": {"relaxation_and_ground_state": ["The learned potential PET-OMat, first guess at the structure, which DFT may not use (4 atoms): 12 s on 4 vCPUs (AMD EPYC).", "r²SCAN single point, 7 runs (spin-polarised): from 6 s (4 atoms, 9×9×9 k-mesh, light settings) to 49 s (8 atoms, 864 k-points) on 4 vCPUs (AMD EPYC), summing to 1.9 min.", "r²SCAN single point, 3 runs (16 atoms, spin-polarised): from 14 s (256 k-points, light settings) to 74 s (1,024 k-points) on 16 vCPUs (AMD EPYC), summing to 1.7 min.", "r²SCAN relaxation (4 atoms, 9×9×9 k-mesh, spin-polarised, 4 steps): 10 s on 4 vCPUs (AMD EPYC).", "r²SCAN relaxation, 3 runs (spin-polarised): from 10 s (4 atoms, 16×16×16 k-mesh, 2 steps) to 18 s (16 atoms, 196 k-points, 5 steps) on 16 vCPUs (AMD EPYC), summing to 41 s.", "r²SCAN single point with band energies (4 atoms, 16×16×16 k-mesh, bands at 145 k-points, spin-polarised): 23 s on 4 vCPUs (AMD EPYC).", "Together these used 49 vCPU-minutes."]}}